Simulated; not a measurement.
{"series": "The ions of W(O)X, in the gas", "what_changes": "the ligand X", "about": "These values are gathered from the members' own records, and the series may have further members that aren't given here. A pair of members is compared in the methods that have both. The methods disagree on it if two put it in opposite orders, each by more than any stated margin, and it's otherwise too close to tell if one is within that margin. Signs are counted likewise. A percentage is null where the mean size is within the margin. Agreement between methods doesn't show that they're right.", "quantities": [{"quantity": "the vertical ionisation energy, in eV", "methods_and_checks": ["Single points in PySCF, in a triple-zeta basis with diffuse functions (quadruple zeta for CCSD(T)), on ωB97X-D3(BJ) structures, with a shared spin–orbit shift and, unless the value is vertical, zero-point energy. A member may never have been made. The check that follows covers only the members that are marked as within it. On 24 measured vertical ionisation energies of transition metals' compounds (d⁰ and d¹⁰ halides and oxides, metallocenes and two carbonyls), ωB97M-V is off by a mean of 0.22 eV (2.3%), which passes the limit of 5% that was set beforehand, as do its trends."], "members": [{"member": "W(O)H (X = H)", "ωB97M-V": 8.39, "PBE0-D3(BJ)": 8.43, "r²SCAN-D4": 8.42, "B2GP-PLYP-D3(BJ)": 8.23, "CCSD(T)": 8.24}, {"member": "W(O)Me (X = Me)", "ωB97M-V": 8.05, "PBE0-D3(BJ)": 8.04, "r²SCAN-D4": 7.98, "B2GP-PLYP-D3(BJ)": 7.86, "CCSD(T)": 7.93}, {"member": "WOF (X = F)", "ωB97M-V": 9.43, "PBE0-D3(BJ)": 9.56, "r²SCAN-D4": 9.55, "B2GP-PLYP-D3(BJ)": 9.38, "CCSD(T)": 9.44}, {"member": "WOCl (X = Cl)", "ωB97M-V": 9.11, "PBE0-D3(BJ)": 9.18, "r²SCAN-D4": 9.15, "B2GP-PLYP-D3(BJ)": 9.01, "CCSD(T)": 9.09}, {"member": "WOBr (X = Br)", "ωB97M-V": 8.96, "PBE0-D3(BJ)": 9.0, "r²SCAN-D4": 8.96, "B2GP-PLYP-D3(BJ)": 8.84, "CCSD(T)": 8.91}, {"member": "WOI (X = I)", "ωB97M-V": 8.66, "PBE0-D3(BJ)": 8.64, "r²SCAN-D4": 8.6, "B2GP-PLYP-D3(BJ)": 8.48, "CCSD(T)": 8.54}, {"member": "WO(NH2) (X = NH2, amido)", "ωB97M-V": 8.27, "PBE0-D3(BJ)": 8.32, "r²SCAN-D4": 8.24, "B2GP-PLYP-D3(BJ)": 8.13, "CCSD(T)": 8.22}, {"member": "WO(NMe2) (X = NMe2, dimethylamido)", "note": "In the reference determinant of CCSD(T), WO(NMe2)⁺ at the neutral's structure is a mixture of spins (⟨S²⟩ is 2.28, against 2.00 for a pure triplet), which makes CCSD(T) and B2GP-PLYP-D3(BJ) less sure.", "ωB97M-V": 7.78, "PBE0-D3(BJ)": 7.67, "r²SCAN-D4": 7.55, "B2GP-PLYP-D3(BJ)": 7.79, "CCSD(T)": 7.67}, {"member": "WO(OH) (X = OH, hydroxo)", "ωB97M-V": 8.76, "PBE0-D3(BJ)": 8.84, "r²SCAN-D4": 8.77, "B2GP-PLYP-D3(BJ)": 8.66, "CCSD(T)": 8.73}, {"member": "WO(OMe) (X = OMe, methoxo)", "ωB97M-V": 8.52, "PBE0-D3(BJ)": 8.54, "r²SCAN-D4": 8.43, "B2GP-PLYP-D3(BJ)": 8.37, "CCSD(T)": 8.46}], "agreement": {"margin": 0.05, "all methods": {"on_each_member's_sign": {"agree": 10, "disagree": 0}, "on_each_pair's_order": {"agree": 43, "disagree": 0, "too_close_to_tell": 2}}, "PBE0-D3(BJ) against ωB97M-V": {"on_each_member's_sign": {"agree": 10, "disagree": 0}, "on_each_pair's_order": {"agree": 45, "disagree": 0}, "mean_difference": 0.029, "mean_absolute_difference_as_percent_of_the_mean_size": 0.7, "mean_absolute_difference_in_changes_between_members_as_percent_of_their_mean_size": 12.4}, "r²SCAN-D4 against ωB97M-V": {"on_each_member's_sign": {"agree": 10, "disagree": 0}, "on_each_pair's_order": {"agree": 44, "disagree": 0, "too_close_to_tell": 1}, "mean_difference": -0.028, "mean_absolute_difference_as_percent_of_the_mean_size": 0.8, "mean_absolute_difference_in_changes_between_members_as_percent_of_their_mean_size": 17.8}, "B2GP-PLYP-D3(BJ) against ωB97M-V": {"on_each_member's_sign": {"agree": 10, "disagree": 0}, "on_each_pair's_order": {"agree": 45, "disagree": 0}, "mean_difference": -0.118, "mean_absolute_difference_as_percent_of_the_mean_size": 1.4, "mean_absolute_difference_in_changes_between_members_as_percent_of_their_mean_size": 11.8}, "CCSD(T) against ωB97M-V": {"on_each_member's_sign": {"agree": 10, "disagree": 0}, "on_each_pair's_order": {"agree": 44, "disagree": 0, "too_close_to_tell": 1}, "mean_difference": -0.07, "mean_absolute_difference_as_percent_of_the_mean_size": 0.8, "mean_absolute_difference_in_changes_between_members_as_percent_of_their_mean_size": 10.3}}}, {"quantity": "the adiabatic ionisation energy, in eV", "methods_and_checks": ["Single points in PySCF, in a triple-zeta basis with diffuse functions (quadruple zeta for CCSD(T)), on ωB97X-D3(BJ) structures, with a shared spin–orbit shift and, unless the value is vertical, zero-point energy. A member may never have been made. Each ion has the lowest form that any start reached. Other isomers weren't searched for, and may lie lower. The check that follows covers only the members that are marked as within it. On 23 measured adiabatic ionisation energies of transition metals' compounds (small oxides, carbonyls, Cp compounds and three monofluorides), ωB97M-V is off by a mean of 0.22 eV (2.9%), which passes the limit of 5% that was set beforehand, as do its trends."], "members": [{"member": "W(O)H (X = H)", "ωB97M-V": 7.93, "PBE0-D3(BJ)": 7.93, "r²SCAN-D4": 7.93, "B2GP-PLYP-D3(BJ)": 7.75, "CCSD(T)": 7.81}, {"member": "W(O)Me (X = Me)", "ωB97M-V": 7.57, "PBE0-D3(BJ)": 7.52, "r²SCAN-D4": 7.48, "B2GP-PLYP-D3(BJ)": 7.37, "CCSD(T)": 7.49}, {"member": "WOF (X = F)", "ωB97M-V": 8.79, "PBE0-D3(BJ)": 8.83, "r²SCAN-D4": 8.74, "B2GP-PLYP-D3(BJ)": 8.68, "CCSD(T)": 8.8}, {"member": "WOCl (X = Cl)", "ωB97M-V": 8.53, "PBE0-D3(BJ)": 8.53, "r²SCAN-D4": 8.47, "B2GP-PLYP-D3(BJ)": 8.39, "CCSD(T)": 8.52}, {"member": "WOBr (X = Br)", "ωB97M-V": 8.42, "PBE0-D3(BJ)": 8.4, "r²SCAN-D4": 8.34, "B2GP-PLYP-D3(BJ)": 8.25, "CCSD(T)": 8.4}, {"member": "WOI (X = I)", "ωB97M-V": 8.24, "PBE0-D3(BJ)": 8.18, "r²SCAN-D4": 8.13, "B2GP-PLYP-D3(BJ)": 8.02, "CCSD(T)": 8.16}, {"member": "WO(NH2) (X = NH2, amido)", "note": "The singlet of WO(NH2)⁺ lies too close to its triplet to be sure of its spin.", "ωB97M-V": 7.7, "PBE0-D3(BJ)": 7.67, "r²SCAN-D4": 7.6, "B2GP-PLYP-D3(BJ)": 7.54, "CCSD(T)": 7.68}, {"member": "WO(NMe2) (X = NMe2, dimethylamido)", "note": "The methods disagree on the spin of WO(NMe2)⁺: the triplet is lower in PBE0-D3(BJ) and r²SCAN-D4, by up to 0.11 eV. The relaxed WO(NMe2)⁺ is taken as the singlet in every method. In ωB97M-V, WO(NMe2)⁺ is a mixture of spins (⟨S²⟩ is 0.53, against 0.00 for a pure singlet), and no energy is corrected for that.", "ωB97M-V": 7.19, "PBE0-D3(BJ)": 7.24, "r²SCAN-D4": 7.11, "B2GP-PLYP-D3(BJ)": 6.96, "CCSD(T)": 7.09}, {"member": "WO(OH) (X = OH, hydroxo)", "ωB97M-V": 8.08, "PBE0-D3(BJ)": 8.1, "r²SCAN-D4": 8.01, "B2GP-PLYP-D3(BJ)": 7.95, "CCSD(T)": 8.1}, {"member": "WO(OMe) (X = OMe, methoxo)", "note": "The singlet of WO(OMe)⁺ lies too close to its triplet to be sure of its spin.", "ωB97M-V": 7.74, "PBE0-D3(BJ)": 7.74, "r²SCAN-D4": 7.62, "B2GP-PLYP-D3(BJ)": 7.56, "CCSD(T)": 7.73}], "agreement": {"margin": 0.05, "all methods": {"on_each_member's_sign": {"agree": 10, "disagree": 0}, "on_each_pair's_order": {"agree": 44, "disagree": 0, "too_close_to_tell": 1}}, "PBE0-D3(BJ) against ωB97M-V": {"on_each_member's_sign": {"agree": 10, "disagree": 0}, "on_each_pair's_order": {"agree": 44, "disagree": 0, "too_close_to_tell": 1}, "mean_difference": -0.005, "mean_absolute_difference_as_percent_of_the_mean_size": 0.3, "mean_absolute_difference_in_changes_between_members_as_percent_of_their_mean_size": 7.3}, "r²SCAN-D4 against ωB97M-V": {"on_each_member's_sign": {"agree": 10, "disagree": 0}, "on_each_pair's_order": {"agree": 44, "disagree": 0, "too_close_to_tell": 1}, "mean_difference": -0.076, "mean_absolute_difference_as_percent_of_the_mean_size": 0.9, "mean_absolute_difference_in_changes_between_members_as_percent_of_their_mean_size": 6.7}, "B2GP-PLYP-D3(BJ) against ωB97M-V": {"on_each_member's_sign": {"agree": 10, "disagree": 0}, "on_each_pair's_order": {"agree": 44, "disagree": 0, "too_close_to_tell": 1}, "mean_difference": -0.172, "mean_absolute_difference_as_percent_of_the_mean_size": 2.1, "mean_absolute_difference_in_changes_between_members_as_percent_of_their_mean_size": 7.9}, "CCSD(T) against ωB97M-V": {"on_each_member's_sign": {"agree": 10, "disagree": 0}, "on_each_pair's_order": {"agree": 44, "disagree": 0, "too_close_to_tell": 1}, "mean_difference": -0.041, "mean_absolute_difference_as_percent_of_the_mean_size": 0.6, "mean_absolute_difference_in_changes_between_members_as_percent_of_their_mean_size": 9.8}}}, {"quantity": "the adiabatic electron affinity, in eV", "methods_and_checks": ["Single points in PySCF, in a triple-zeta basis with diffuse functions (quadruple zeta for CCSD(T)), on ωB97X-D3(BJ) structures, with a shared spin–orbit shift and, unless the value is vertical, zero-point energy. A member may never have been made. Each ion has the lowest form that any start reached. Other isomers weren't searched for, and may lie lower. The check that follows covers only the members that are marked as within it. On 36 measured adiabatic electron affinities of transition metals' compounds (mostly oxides and carbonyls, with only two halides), ωB97M-V is off by a mean of 0.20 eV (9.8%), which passes the limit of 12% that was set beforehand, as do its trends."], "members": [{"member": "W(O)H (X = H)", "note": "In the reference determinant of B2GP-PLYP-D3(BJ), W(O)H⁻ is a mixture of spins (⟨S²⟩ is 2.16, against 2.00 for a pure triplet), which makes B2GP-PLYP-D3(BJ) less sure.", "ωB97M-V": 1.48, "PBE0-D3(BJ)": 1.3, "r²SCAN-D4": 1.27, "B2GP-PLYP-D3(BJ)": 1.38, "CCSD(T)": 1.52}, {"member": "W(O)Me (X = Me)", "ωB97M-V": 1.4, "PBE0-D3(BJ)": 1.18, "r²SCAN-D4": 1.12, "B2GP-PLYP-D3(BJ)": 1.33, "CCSD(T)": 1.42}, {"member": "WOF (X = F)", "note": "The methods disagree on the spin of WOF⁻: the singlet is lower in r²SCAN-D4, by up to 0.08 eV. The relaxed WOF⁻ is taken as the triplet in every method.", "ωB97M-V": 1.93, "PBE0-D3(BJ)": 1.6, "r²SCAN-D4": 1.44, "B2GP-PLYP-D3(BJ)": 1.8, "CCSD(T)": 1.84}, {"member": "WOCl (X = Cl)", "note": "The methods disagree on the spin of WOCl⁻: the singlet is lower in r²SCAN-D4, by up to 0.07 eV. The relaxed WOCl⁻ is taken as the triplet in every method.", "ωB97M-V": 1.97, "PBE0-D3(BJ)": 1.65, "r²SCAN-D4": 1.5, "B2GP-PLYP-D3(BJ)": 1.86, "CCSD(T)": 1.89}, {"member": "WOBr (X = Br)", "note": "The methods disagree on the spin of WOBr⁻: the singlet is lower in r²SCAN-D4, by up to 0.06 eV. The relaxed WOBr⁻ is taken as the triplet in every method.", "ωB97M-V": 1.99, "PBE0-D3(BJ)": 1.68, "r²SCAN-D4": 1.52, "B2GP-PLYP-D3(BJ)": 1.87, "CCSD(T)": 1.92}, {"member": "WOI (X = I)", "note": "The methods disagree on the spin of WOI⁻: the singlet is lower in r²SCAN-D4, by up to 0.04 eV. The relaxed WOI⁻ is taken as the triplet in every method.", "ωB97M-V": 2.01, "PBE0-D3(BJ)": 1.7, "r²SCAN-D4": 1.56, "B2GP-PLYP-D3(BJ)": 1.88, "CCSD(T)": 1.93}, {"member": "WO(NH2) (X = NH2, amido)", "note": "The methods disagree on the spin of WO(NH2)⁻: the singlet is lower in r²SCAN-D4, by up to 0.02 eV. The relaxed WO(NH2)⁻ is taken as the triplet in every method.", "ωB97M-V": 1.34, "PBE0-D3(BJ)": 1.08, "r²SCAN-D4": 0.96, "B2GP-PLYP-D3(BJ)": 1.24, "CCSD(T)": 1.31}, {"member": "WO(NMe2) (X = NMe2, dimethylamido)", "note": "The methods disagree on the spin of WO(NMe2)⁻: the singlet is lower in r²SCAN-D4, by up to 0.02 eV. The relaxed WO(NMe2)⁻ is taken as the triplet in every method.", "ωB97M-V": 1.25, "PBE0-D3(BJ)": 0.98, "r²SCAN-D4": 0.86, "B2GP-PLYP-D3(BJ)": 1.13, "CCSD(T)": 1.2}, {"member": "WO(OH) (X = OH, hydroxo)", "note": "The methods disagree on the spin of WO(OH)⁻: the singlet is lower in r²SCAN-D4, by up to 0.05 eV. The relaxed WO(OH)⁻ is taken as the triplet in every method.", "ωB97M-V": 1.54, "PBE0-D3(BJ)": 1.25, "r²SCAN-D4": 1.11, "B2GP-PLYP-D3(BJ)": 1.43, "CCSD(T)": 1.48}, {"member": "WO(OMe) (X = OMe, methoxo)", "note": "The methods disagree on the spin of WO(OMe)⁻: the singlet is lower in r²SCAN-D4, by up to 0.06 eV. The relaxed WO(OMe)⁻ is taken as the triplet in every method.", "ωB97M-V": 1.51, "PBE0-D3(BJ)": 1.21, "r²SCAN-D4": 1.07, "B2GP-PLYP-D3(BJ)": 1.39, "CCSD(T)": 1.44}], "agreement": {"margin": 0.05, "all methods": {"on_each_member's_sign": {"agree": 10, "disagree": 0}, "on_each_pair's_order": {"agree": 35, "disagree": 1, "too_close_to_tell": 9}}, "PBE0-D3(BJ) against ωB97M-V": {"on_each_member's_sign": {"agree": 10, "disagree": 0}, "on_each_pair's_order": {"agree": 37, "disagree": 0, "too_close_to_tell": 8}, "mean_difference": -0.279, "mean_absolute_difference_as_percent_of_the_mean_size": 17.0, "mean_absolute_difference_in_changes_between_members_as_percent_of_their_mean_size": 15.6}, "r²SCAN-D4 against ωB97M-V": {"on_each_member's_sign": {"agree": 10, "disagree": 0}, "on_each_pair's_order": {"agree": 36, "disagree": 1, "too_close_to_tell": 8}, "mean_difference": -0.401, "mean_absolute_difference_as_percent_of_the_mean_size": 24.4, "mean_absolute_difference_in_changes_between_members_as_percent_of_their_mean_size": 28.7}, "B2GP-PLYP-D3(BJ) against ωB97M-V": {"on_each_member's_sign": {"agree": 10, "disagree": 0}, "on_each_pair's_order": {"agree": 37, "disagree": 0, "too_close_to_tell": 8}, "mean_difference": -0.111, "mean_absolute_difference_as_percent_of_the_mean_size": 6.8, "mean_absolute_difference_in_changes_between_members_as_percent_of_their_mean_size": 5.7}, "CCSD(T) against ωB97M-V": {"on_each_member's_sign": {"agree": 10, "disagree": 0}, "on_each_pair's_order": {"agree": 37, "disagree": 0, "too_close_to_tell": 8}, "mean_difference": -0.047, "mean_absolute_difference_as_percent_of_the_mean_size": 3.6, "mean_absolute_difference_in_changes_between_members_as_percent_of_their_mean_size": 14.0}}}, {"quantity": "the peak of the total cross section for ionisation by electrons, in Å²", "methods_and_checks": ["The binary-encounter-Bethe (BEB) model, on PySCF's Hartree–Fock orbitals with its threshold moved to DFT's ionisation energy, or on G₀W₀'s levels from ωB97X-D3(BJ). Both have core potentials beyond Ne. On 1 measured peak cross section of a transition metal's compound, BEB on Hartree–Fock's levels is off by 0.30 Å² (2.0%), but that is too few to judge."], "members": [{"member": "W(O)H (X = H)", "BEB on Hartree–Fock's levels": 6.67, "BEB on G₀W₀'s levels": 7.75}, {"member": "W(O)Me (X = Me)", "BEB on Hartree–Fock's levels": 9.18, "BEB on G₀W₀'s levels": 10.7}, {"member": "WOF (X = F)", "BEB on Hartree–Fock's levels": 6.62, "BEB on G₀W₀'s levels": 7.85}, {"member": "WOCl (X = Cl)", "BEB on Hartree–Fock's levels": 8.75, "BEB on G₀W₀'s levels": 10.1}, {"member": "WOBr (X = Br)", "BEB on Hartree–Fock's levels": 9.54, "BEB on G₀W₀'s levels": 11.0}, {"member": "WOI (X = I)", "BEB on Hartree–Fock's levels": 10.7, "BEB on G₀W₀'s levels": 12.2}, {"member": "WO(NH2) (X = NH2, amido)", "BEB on Hartree–Fock's levels": 8.66, "BEB on G₀W₀'s levels": 10.2}, {"member": "WO(NMe2) (X = NMe2, dimethylamido)", "BEB on Hartree–Fock's levels": 13.4, "BEB on G₀W₀'s levels": 15.8}, {"member": "WO(OH) (X = OH, hydroxo)", "BEB on Hartree–Fock's levels": 7.73, "BEB on G₀W₀'s levels": 9.18}, {"member": "WO(OMe) (X = OMe, methoxo)", "BEB on Hartree–Fock's levels": 10.1, "BEB on G₀W₀'s levels": 12.0}], "agreement": {"BEB on G₀W₀'s levels against BEB on Hartree–Fock's levels": {"on_each_member's_sign": {"agree": 10, "disagree": 0}, "on_each_pair's_order": {"agree": 43, "disagree": 2}, "mean_difference": 1.54, "mean_absolute_difference_as_percent_of_the_mean_size": 16.9, "mean_absolute_difference_in_changes_between_members_as_percent_of_their_mean_size": 17.1}}}, {"quantity": "the mean static electronic polarisability, in Å³", "methods_and_checks": ["ωB97M-V without its VV10 term, in PySCF, with all electrons in x2c-TZVPPall and diffuse functions. The polarisability is the electronic part alone, from the dipole in small static fields. The check that follows covers only the members that are marked as within it. On 16 measured polarisabilities (of hydrides, halides, three metallocenes and OsO4), ωB97M-V is off by a mean of 0.31 Å³ (3.6%), which passes the limit of 6% that was set beforehand, as do its trends."], "members": [{"member": "W(O)H (X = H)", "ωB97M-V": 7.73}, {"member": "W(O)Me (X = Me)", "ωB97M-V": 9.52}, {"member": "WOF (X = F)", "ωB97M-V": 6.78}, {"member": "WOCl (X = Cl)", "ωB97M-V": 8.92}, {"member": "WOBr (X = Br)", "ωB97M-V": 10.1}, {"member": "WOI (X = I)", "ωB97M-V": 12.1}, {"member": "WO(NH2) (X = NH2, amido)", "ωB97M-V": 8.68}, {"member": "WO(NMe2) (X = NMe2, dimethylamido)", "ωB97M-V": 12.5}, {"member": "WO(OH) (X = OH, hydroxo)", "ωB97M-V": 7.64}, {"member": "WO(OMe) (X = OMe, methoxo)", "ωB97M-V": 9.82}]}]}